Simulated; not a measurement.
{"material": "Au(001) on Al-ended LiAlO₂(101) (γ-LiAlO₂ structure)", "family": "metal films on oxides and halides", "design": {"metal": "Au(001)", "substrate": "LiAlO2(101):Al"}, "interface": "Au(001) on Al-ended LiAlO₂(101) (γ-LiAlO₂ structure)", "metal_structure": "fcc", "model": "A clean film on a clean face, at 0 K. It is strained to a common cell with at least six of its atoms to a layer, and never to a smaller one or a multiple of that, even where the two lattices match, so it usually meets the face at many different sites. The work of adhesion is the work to part them, or twice the metal's surface energy if that is less. The contact angle follows from it by the Young–Dupré equation.", "method": "r²SCAN+rVV10 with PAW at 450 eV, in the DFT code. The learned potential PET-MAD searched for the face's reconstruction and the film's placing, and DFT relaxed the lowest that it found, with the ceramic's lower half held and the film's outer layers rigid. There is no dipole correction. Each material's crystal and surface energy, and an insulator's band edges, were calculated once beforehand, and aren't among this design's timed runs.", "check_against_measurements": {"summary": "The work of adhesion was compared with published wetting, mostly read at second hand (Harding 1970, Ogino 1973, Li 1992, Gladkikh 2015, and others). Nearly all is of liquid drops, whose works were divided by 0.78, the median ratio of the liquids' measured tensions to the calculated surface energies. On 46 pairs, changes were 0.73 J/m² off, against 0.84 for predicting none, but changes of substrate alone were no better than predicting none, and Fe, Co and Ni on silica came out about 1 J/m² too low. So the least change is supported only for a change of metal. A single contact angle, fitted to all pairs, does better, at 0.60. Pairs that reacted in the laboratory were left out, though some are allowed here, such as Ti on MgO. The angle was not scored, and the height and the barrier are unchecked. Three pairs that were found later, on Y₂O₃ and BaTiO₃, were missed by 0.4 to 0.6 J/m², and leave those figures nearly as they are. Only 16 of the listed crystals were compared, so the rest are unchecked, as are films of Sb, Bi and compounds.", "properties": {"work of adhesion": {"bar": "missed, with an error in a change of 0.73 J/m² where at most 0.45 was allowed, and 73% of signs right where 80% were needed", "least_change_taken_as_resolved": "0.8 J/m²"}}, "failed": {"a work of adhesion's change between two substrates": "an error in a change of 0.68 J/m², against a bar of 0.45 and 0.60 for predicting no change"}}, "known_limit": "The work to part is the strained film's, while the metal's surface energy is the unstrained one. The contact angle, the cap on the work of adhesion and any interface energy therefore mix the two, and may be biased where the strain changes the film's area by over 5%, as it does in this cell. The size of that bias wasn't calculated.", "warnings": ["This face's ending names its highest atoms, or an ionic crystal's highest cation, which needn't make up its whole outer plane."], "caution": "Some of these results are doubtful; see the notes after them.", "work_of_adhesion_J_per_m2": 0.95, "work_to_part_J_per_m2": 0.95, "work_to_part_before_sides_relax_J_per_m2": 1.59, "work_to_part_by_PET_MAD_J_per_m2": 0.66, "given_back_as_sides_relax_J_per_m2": {"film": 0.23, "ceramic": 0.4}, "contact_angle_degrees": 108, "metal_surface_energy_J_per_m2": 1.39, "ceramic_surface_energy_mean_of_both_faces_J_per_m2": 1.73, "first_layer_above_highest_ceramic_atom_angstrom": 1.67, "first_layer_to_nearest_ceramic_atom": {"Au–O": {"least_angstrom": 2.18, "mean_angstrom": 2.74, "film_atoms": 14, "film_atoms_near_the_least": 6, "near_means_within_angstrom": 0.35}, "Au–Al": {"least_angstrom": 2.51, "mean_angstrom": 2.92, "film_atoms": 14, "film_atoms_near_the_least": 6, "near_means_within_angstrom": 0.35}, "Au–Li": {"least_angstrom": 3.68, "mean_angstrom": 4.54, "film_atoms": 14, "film_atoms_near_the_least": 2, "near_means_within_angstrom": 0.35}}, "in_the_top_angstrom_of_a_cell_of_the_bare_face": "3 O and 1 Al", "area_angstrom2": 124.7, "film_principal_strains": [0.0583, 0.001], "angle_as_laid_between_film_shortest_in_plane_bond_and_face_shortest_repeat_degrees": 11.1, "k_mesh": [3, 2, 1], "electron_barrier_with_HSE06_edges_eV": 3.81, "ceramic_HSE06_gap_on_its_mesh_eV": 6.59, "barrier_range_over_the_middle_atoms_eV": 0.4, "barrier_definition": "The bulk's HSE06 conduction edge, lined up on the electrostatic potential at the slab's middle atoms, less the slab's r²SCAN+rVV10 Fermi level. The range is the span of those atoms' line-ups. That span is between single sites of a thin, relaxed slab, and isn't the mean's error. In 173 test designs the innermost atoms alone moved the mean by at most about 0.25 eV.", "bulk_HSE06_and_r2SCAN_edges_seconds_on_16_CPUs": 29, "crystals": ["LiAlO₂ is indexed in P41212, with a = 5.143 Å, c = 6.233 Å, as DFT relaxed it. It started from the Crystallography Open Database's entry 4002659, which PET-MAD relaxed first."], "structure_relaxed_by_PET_MAD": {"cell_angstrom": [[8.081, -5.143, 0.0], [8.081, 10.285, 0.0], [0.0, 0.0, 30.655]], "elements": ["O", "O", "O", "Al", "Al", "Al", "O", "O", "O", "O", "O", "O", "Al", "Al", "Al", "Al", "Al", "Al", "O", "O", "O", "O", "O", "O", "Al", "Al", "Al", "O", "O", "O", "Li", "Li", "Li", "O", "O", "O", "Li", "Li", "Li", "Li", "Li", "Li", "O", "O", "O", "Li", "Li", "Li", "O", "O", "O", "Al", "Al", "Al", "O", "O", "O", "O", "O", "O", "Al", "Al", "Al", "Al", "Al", "Al", "O", "O", "O", "O", "O", "O", "Al", "Al", "Al", "O", "O", "O", "Li", "Li", "Li", "O", "O", "O", "Li", "Li", "Li", "Li", "Li", "Li", "O", "O", "O", "Li", "Li", "Li", "O", "O", "O", "Al", "Al", "Al", "O", "O", "O", "O", "O", "O", "Al", "Al", "Al", "Al", "Al", "Al", "O", "O", "O", "O", "O", "O", "Al", "Al", "Al", "O", "O", "O", "Li", "Li", "Li", "O", "O", "O", "Li", "Li", "Li", "Li", "Li", "Li", "O", "O", "O", "Li", "Li", "Li", "Au", "Au", "Au", "Au", "Au", "Au", "Au", "Au", "Au", "Au", "Au", "Au", "Au", "Au", "Au", "Au", "Au", "Au", "Au", "Au", "Au", "Au", "Au", "Au", "Au", "Au", "Au", "Au", "Au", "Au", "Au", "Au", "Au", "Au", "Au", "Au", "Au", "Au", "Au", "Au", "Au", "Au", "Au", "Au", "Au", "Au", "Au", "Au", "Au", "Au", "Au", "Au", "Au", "Au", "Au", "Au"], "positions_angstrom": [[3.234, 3.728, 17.242], [11.098, 3.873, 17.2], [3.106, -1.388, 17.214], [9.75, -0.791, 16.872], [9.419, 4.283, 16.965], [1.483, -0.836, 16.953], [1.423, 0.884, 16.797], [9.621, 0.906, 16.7], [9.25, 6.009, 16.876], [5.843, 4.285, 16.302], [13.835, 4.269, 16.272], [5.794, -0.936, 16.306], [5.981, 0.809, 16.3], [5.949, 6.017, 16.345], [13.981, 5.985, 16.25], [4.372, 3.416, 15.945], [12.326, 3.448, 15.991], [4.265, -1.724, 15.933], [4.613, 1.702, 15.795], [12.593, 1.729, 15.954], [12.586, 6.856, 15.773], [8.9, -1.677, 15.641], [8.806, 3.451, 15.566], [8.844, 8.61, 15.606], [8.84, -3.428, 15.422], [8.84, 1.694, 15.376], [8.776, 6.855, 15.418], [7.241, 1.041, 15.109], [7.146, 6.32, 15.089], [7.207, -3.987, 15.138], [7.166, 4.198, 14.91], [7.148, 9.256, 14.959], [7.219, -1.017, 14.934], [3.702, 4.047, 14.433], [11.754, 4.018, 14.411], [3.679, -1.07, 14.41], [3.521, 0.945, 14.448], [11.586, 0.946, 14.515], [11.57, 6.045, 14.424], [10.029, -1.624, 13.918], [9.998, 3.522, 13.916], [9.999, 8.669, 13.938], [1.733, 1.51, 13.957], [9.826, 1.522, 13.922], [9.79, 6.624, 13.983], [6.347, 1.623, 13.464], [6.339, 6.786, 13.426], [6.348, -3.523, 13.45], [6.339, 3.645, 13.253], [14.424, 3.659, 13.25], [6.342, -1.498, 13.257], [4.709, 4.248, 12.997], [12.785, 4.229, 12.996], [4.713, -0.899, 12.99], [4.716, 0.851, 12.773], [12.786, 0.857, 12.786], [12.779, 5.984, 12.78], [9.042, -0.857, 12.443], [9.038, 4.29, 12.431], [9.048, 9.431, 12.439], [1.168, 0.902, 12.409], [9.245, 0.901, 12.396], [9.243, 6.044, 12.41], [7.554, 3.464, 11.992], [7.56, 8.617, 11.993], [7.556, -1.676, 11.994], [7.758, 1.712, 11.942], [7.765, 6.864, 11.946], [7.763, -3.429, 11.947], [3.998, 3.429, 11.607], [12.084, 3.427, 11.596], [4.004, -1.716, 11.602], [4.003, 1.671, 11.402], [12.084, 1.671, 11.402], [12.084, 6.813, 11.402], [2.381, 1.067, 11.124], [10.462, 1.067, 11.124], [10.462, 6.21, 11.124], [10.429, -0.959, 10.96], [10.429, 4.184, 10.96], [2.348, -0.959, 10.96], [6.989, 4.062, 10.438], [15.07, 4.062, 10.438], [6.989, -1.081, 10.438], [6.842, 0.983, 10.406], [6.842, 6.126, 10.406], [6.842, -4.16, 10.406], [5.18, 3.541, 9.969], [13.261, 3.541, 9.969], [5.18, -1.602, 9.969], [5.033, 1.492, 9.987], [13.114, 1.492, 9.987], [13.114, 6.635, 9.987], [1.597, 1.633, 9.478], [9.677, 1.633, 9.478], [9.677, 6.775, 9.478], [9.645, -1.52, 9.306], [9.645, 3.623, 9.306], [9.645, 8.765, 9.306], [8.032, 4.252, 9.026], [8.032, 9.395, 9.026], [8.032, -0.891, 9.026], [8.052, 0.87, 8.824], [8.052, 6.012, 8.824], [8.052, -4.273, 8.824], [4.24, 4.291, 8.418], [12.321, 4.291, 8.418], [4.24, -0.852, 8.418], [4.511, 0.915, 8.41], [12.592, 0.915, 8.41], [12.592, 6.058, 8.41], [2.741, 3.452, 7.976], [10.822, 3.452, 7.976], [2.741, -1.69, 7.976], [3.009, 1.705, 7.983], [11.09, 1.705, 7.983], [11.09, 6.848, 7.983], [7.33, 3.477, 7.586], [7.33, 8.62, 7.586], [7.33, -1.665, 7.586], [7.399, 1.695, 7.369], [7.399, 6.838, 7.369], [7.399, -3.447, 7.369], [5.776, 1.044, 7.212], [5.776, 6.187, 7.212], [13.856, 6.187, 7.212], [5.678, 4.245, 7.146], [13.758, 4.245, 7.146], [5.678, -0.898, 7.146], [10.137, -1.148, 6.477], [10.137, 3.995, 6.477], [2.056, -1.148, 6.477], [2.047, 0.66, 6.793], [10.128, 0.66, 6.793], [10.128, 5.803, 6.793], [9.584, -2.562, 5.5], [9.584, 2.581, 5.5], [9.584, 7.724, 5.5], [8.494, -3.87, 6.081], [8.494, 1.273, 6.081], [8.494, 6.416, 6.081], [8.352, 9.696, 6.254], [8.352, -0.589, 6.254], [8.352, 4.554, 6.254], [12.942, 1.456, 19.135], [10.096, 2.166, 19.102], [7.602, 3.731, 18.76], [12.587, -1.416, 19.126], [14.2, 6.124, 18.771], [11.627, 5.059, 18.99], [15.563, 1.346, 18.478], [16.979, 6.763, 19.014], [14.644, 8.793, 18.596], [11.759, 7.935, 19.11], [16.246, 3.941, 19.05], [9.174, -0.574, 19.365], [14.82, 11.478, 18.709], [20.094, 6.009, 19.169], [14.26, -0.293, 21.061], [11.231, 0.38, 21.08], [8.329, 1.386, 21.155], [5.519, 2.021, 21.148], [14.746, 2.586, 21.051], [11.902, 3.296, 21.1], [9.175, 4.345, 20.918], [18.252, 4.808, 20.948], [15.336, 5.469, 21.214], [12.452, 6.343, 21.168], [9.543, 7.14, 20.876], [18.737, 7.768, 21.041], [15.753, 8.312, 21.104], [13.067, 9.344, 21.109], [12.991, 1.554, 23.105], [10.106, 2.289, 23.105], [7.22, 3.024, 23.105], [12.414, -1.384, 23.105], [13.569, 4.493, 23.105], [10.683, 5.228, 23.105], [15.877, 0.82, 23.105], [17.032, 6.697, 23.105], [14.146, 7.432, 23.105], [11.26, 8.166, 23.105], [16.455, 3.758, 23.105], [9.528, -0.65, 23.105], [14.723, 10.37, 23.105], [19.918, 5.962, 23.105], [14.146, -0.282, 25.155], [11.26, 0.452, 25.155], [8.374, 1.187, 25.155], [5.488, 1.922, 25.155], [14.723, 2.656, 25.155], [11.837, 3.391, 25.155], [8.951, 4.126, 25.155], [18.186, 4.86, 25.155], [15.3, 5.595, 25.155], [12.414, 6.33, 25.155], [9.528, 7.064, 25.155], [18.763, 7.799, 25.155], [15.877, 8.534, 25.155], [12.991, 9.268, 25.155]]}, "structure_relaxed_by_DFT": {"cell_angstrom": [[8.081, -5.143, 0.0], [8.081, 10.285, 0.0], [0.0, 0.0, 30.655]], "elements": ["O", "O", "O", "Al", "Al", "Al", "O", "O", "O", "O", "O", "O", "Al", "Al", "Al", "Al", "Al", "Al", "O", "O", "O", "O", "O", "O", "Al", "Al", "Al", "O", "O", "O", "Li", "Li", "Li", "O", "O", "O", "Li", "Li", "Li", "Li", "Li", "Li", "O", "O", "O", "Li", "Li", "Li", "O", "O", "O", "Al", "Al", "Al", "O", "O", "O", "O", "O", "O", "Al", "Al", "Al", "Al", "Al", "Al", "O", "O", "O", "O", "O", "O", "Al", "Al", "Al", "O", "O", "O", "Li", "Li", "Li", "O", "O", "O", "Li", "Li", "Li", "Li", "Li", "Li", "O", "O", "O", "Li", "Li", "Li", "O", "O", "O", "Al", "Al", "Al", "O", "O", "O", "O", "O", "O", "Al", "Al", "Al", "Al", "Al", "Al", "O", "O", "O", "O", "O", "O", "Al", "Al", "Al", "O", "O", "O", "Li", "Li", "Li", "O", "O", "O", "Li", "Li", "Li", "Li", "Li", "Li", "O", "O", "O", "Li", "Li", "Li", "Au", "Au", "Au", "Au", "Au", "Au", "Au", "Au", "Au", "Au", "Au", "Au", "Au", "Au", "Au", "Au", "Au", "Au", "Au", "Au", "Au", "Au", "Au", "Au", "Au", "Au", "Au", "Au", "Au", "Au", "Au", "Au", "Au", "Au", "Au", "Au", "Au", "Au", "Au", "Au", "Au", "Au", "Au", "Au", "Au", "Au", "Au", "Au", "Au", "Au", "Au", "Au", "Au", "Au", "Au", "Au"], "positions_angstrom": [[3.259, 3.727, 17.224], [11.084, 3.848, 17.183], [3.122, -1.34, 17.209], [9.797, -0.772, 16.822], [9.418, 4.288, 16.929], [1.494, -0.812, 16.934], [1.444, 0.902, 16.763], [9.664, 0.924, 16.673], [9.265, 6.011, 16.869], [5.869, 4.275, 16.306], [13.84, 4.267, 16.282], [5.806, -0.952, 16.296], [5.993, 0.793, 16.293], [5.962, 6.005, 16.349], [13.971, 5.981, 16.234], [4.398, 3.406, 15.932], [12.337, 3.44, 15.985], [4.265, -1.724, 15.926], [4.624, 1.69, 15.803], [12.604, 1.72, 15.976], [12.563, 6.85, 15.794], [8.909, -1.664, 15.628], [8.801, 3.455, 15.541], [8.857, 8.612, 15.604], [8.84, -3.413, 15.401], [8.85, 1.7, 15.358], [8.788, 6.861, 15.412], [7.257, 1.024, 15.111], [7.155, 6.319, 15.102], [7.205, -3.978, 15.14], [7.177, 4.216, 14.88], [7.155, 9.256, 14.952], [7.234, -1.009, 14.907], [3.715, 4.054, 14.438], [11.762, 4.017, 14.416], [3.684, -1.061, 14.412], [3.523, 0.949, 14.44], [11.598, 0.955, 14.499], [11.571, 6.049, 14.414], [10.048, -1.633, 13.887], [10.012, 3.515, 13.888], [10.007, 8.665, 13.917], [1.735, 1.52, 13.945], [9.837, 1.525, 13.911], [9.795, 6.627, 13.979], [6.356, 1.617, 13.448], [6.348, 6.787, 13.42], [6.352, -3.519, 13.426], [6.34, 3.648, 13.254], [14.427, 3.661, 13.255], [6.342, -1.496, 13.257], [4.714, 4.253, 12.991], [12.79, 4.232, 12.994], [4.715, -0.894, 12.984], [4.713, 0.857, 12.784], [12.787, 0.863, 12.797], [12.774, 5.988, 12.793], [9.039, -0.855, 12.447], [9.036, 4.292, 12.436], [9.045, 9.433, 12.446], [1.166, 0.903, 12.398], [9.245, 0.901, 12.387], [9.244, 6.045, 12.403], [7.554, 3.466, 11.985], [7.558, 8.62, 11.988], [7.555, -1.673, 11.986], [7.754, 1.713, 11.956], [7.762, 6.866, 11.96], [7.757, -3.428, 11.958], [3.994, 3.428, 11.619], [12.082, 3.426, 11.606], [4.0, -1.717, 11.612], [4.003, 1.671, 11.402], [12.084, 1.671, 11.402], [12.084, 6.813, 11.402], [2.381, 1.067, 11.124], [10.462, 1.067, 11.124], [10.462, 6.21, 11.124], [10.429, -0.959, 10.96], [10.429, 4.184, 10.96], [2.348, -0.959, 10.96], [6.989, 4.062, 10.438], [15.07, 4.062, 10.438], [6.989, -1.081, 10.438], [6.842, 0.983, 10.406], [6.842, 6.126, 10.406], [6.842, -4.16, 10.406], [5.18, 3.541, 9.969], [13.261, 3.541, 9.969], [5.18, -1.602, 9.969], [5.033, 1.492, 9.987], [13.114, 1.492, 9.987], [13.114, 6.635, 9.987], [1.597, 1.633, 9.478], [9.677, 1.633, 9.478], [9.677, 6.775, 9.478], [9.645, -1.52, 9.306], [9.645, 3.623, 9.306], [9.645, 8.765, 9.306], [8.032, 4.252, 9.026], [8.032, 9.395, 9.026], [8.032, -0.891, 9.026], [8.052, 0.87, 8.824], [8.052, 6.012, 8.824], [8.052, -4.273, 8.824], [4.24, 4.291, 8.418], [12.321, 4.291, 8.418], [4.24, -0.852, 8.418], [4.511, 0.915, 8.41], [12.592, 0.915, 8.41], [12.592, 6.058, 8.41], [2.741, 3.452, 7.976], [10.822, 3.452, 7.976], [2.741, -1.69, 7.976], [3.009, 1.705, 7.983], [11.09, 1.705, 7.983], [11.09, 6.848, 7.983], [7.33, 3.477, 7.586], [7.33, 8.62, 7.586], [7.33, -1.665, 7.586], [7.399, 1.695, 7.369], [7.399, 6.838, 7.369], [7.399, -3.447, 7.369], [5.776, 1.044, 7.212], [5.776, 6.187, 7.212], [13.856, 6.187, 7.212], [5.678, 4.245, 7.146], [13.758, 4.245, 7.146], [5.678, -0.898, 7.146], [10.137, -1.148, 6.477], [10.137, 3.995, 6.477], [2.056, -1.148, 6.477], [2.047, 0.66, 6.793], [10.128, 0.66, 6.793], [10.128, 5.803, 6.793], [9.584, -2.562, 5.5], [9.584, 2.581, 5.5], [9.584, 7.724, 5.5], [8.494, -3.87, 6.081], [8.494, 1.273, 6.081], [8.494, 6.416, 6.081], [8.352, 9.696, 6.254], [8.352, -0.589, 6.254], [8.352, 4.554, 6.254], [12.944, 1.45, 19.044], [10.022, 2.126, 19.001], [7.555, 3.72, 18.675], [12.655, -1.411, 19.062], [14.191, 6.15, 18.73], [11.651, 5.053, 18.912], [15.632, 1.352, 18.512], [16.994, 6.755, 18.956], [14.639, 8.782, 18.494], [11.679, 7.867, 19.053], [16.252, 3.97, 18.994], [9.151, -0.588, 19.275], [14.801, 11.448, 18.676], [20.025, 6.058, 19.069], [14.284, -0.283, 20.959], [11.215, 0.374, 20.946], [8.306, 1.35, 21.053], [5.49, 1.994, 21.042], [14.716, 2.619, 20.944], [11.874, 3.255, 20.969], [9.211, 4.33, 20.755], [18.26, 4.793, 20.862], [15.332, 5.478, 21.106], [12.448, 6.323, 21.076], [9.51, 7.119, 20.794], [18.732, 7.801, 20.93], [15.743, 8.294, 20.983], [13.052, 9.355, 20.951], [12.988, 1.541, 22.932], [10.102, 2.276, 22.932], [7.216, 3.011, 22.932], [12.41, -1.397, 22.932], [13.565, 4.48, 22.932], [10.679, 5.215, 22.932], [15.874, 0.807, 22.932], [17.028, 6.684, 22.932], [14.142, 7.419, 22.932], [11.256, 8.153, 22.932], [16.451, 3.745, 22.932], [9.525, -0.663, 22.932], [14.719, 10.357, 22.932], [19.914, 5.949, 22.932], [14.142, -0.295, 24.982], [11.256, 0.439, 24.982], [8.37, 1.174, 24.982], [5.484, 1.909, 24.982], [14.719, 2.643, 24.982], [11.833, 3.378, 24.982], [8.947, 4.113, 24.982], [18.182, 4.847, 24.982], [15.296, 5.582, 24.982], [12.411, 6.317, 24.982], [9.525, 7.051, 24.982], [18.76, 7.786, 24.982], [15.874, 8.521, 24.982], [12.988, 9.255, 24.982]]}, "notes_on_the_results": {"warnings": ["The first layer's atoms have moved sideways against one another by 0.7 Å in rms, so that layer has turned or rearranged under the rest of the film, and the results are for that structure. In PET-MAD this placing takes 0.66 J/m² to part, against a median of 0.64 for all 16."]}, "run_times": ["search of a film's placings with PET-MAD (200 atoms): 248 s on 16 vCPUs (AMD EPYC).", "r²SCAN+rVV10 relaxation of a slab, 5 runs (56 to 200 atoms): 74 to 1,740 s each on 16 vCPUs (AMD EPYC).", "r²SCAN+rVV10 levels of a slab (200 atoms): 329 s on 16 vCPUs (AMD EPYC)."]}